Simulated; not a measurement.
{"formula": "C20H34N4O8", "space_group": "P-1", "property": "effective masses", "method": {"name": "r²SCAN+rVV10 without spin–orbit coupling or phonons, as the bare bands' conductivity masses, averaged over each edge's carriers at 300 K", "program": "The DFT code and BoltzTraP2 26.3.1"}, "notes": ["A carrier's mass is the harmonic mean over directions.", "The distance to the next band is the least at one k-point, among the states within 0.1 eV of the edge.", "A density-of-states mass gives the effective density of states at 300 K, and can lie under the conductivity mass where a band isn't parabolic.", "Values are capped at 50 mₑ. A heavier mass is only rough, and the interpolation's noise can make it far too light.", "Coordinates of k are in the reciprocal axes of the conventional cell.", "The remaining notes are on the crystal's structure and ground state.", "In a crystal of molecules, the gap in r²SCAN+rVV10 was typically 35 to 45% narrower than by G₀W₀ in our tests."], "caution": "Some of these results are doubtful; see the notes after them.", "structure": {"cell": {"a": 6.423, "b": 7.608, "c": 11.368, "alpha": 77.79, "beta": 76.87, "gamma": 79.73}, "sites": [["C", "2i", 0.044, 0.0205, 0.2764], ["C", "2i", 0.1452, 0.1938, 0.2275], ["C", "2i", 0.1737, 0.9477, 0.636], ["C", "2i", 0.2115, 0.6212, 0.7434], ["C", "2i", 0.275, 0.6848, 0.1], ["C", "2i", 0.2841, 0.1178, 0.5958], ["C", "2i", 0.3135, 0.9885, 0.9624], ["C", "2i", 0.3212, 0.7894, 0.6942], ["C", "2i", 0.392, 0.8476, 0.0485], ["C", "2i", 0.4202, 0.1388, 0.9138], ["H", "2i", 0.0204, 0.9651, 0.1997], ["H", "2i", 0.0052, 0.2824, 0.5558], ["H", "2i", 0.0445, 0.6994, 0.9065], ["H", "2i", 0.0613, 0.4579, 0.1323], ["H", "2i", 0.1598, 0.9211, 0.3209], ["H", "2i", 0.1445, 0.9145, 0.5521], ["H", "2i", 0.1837, 0.2465, 0.301], ["H", "2i", 0.1693, 0.5693, 0.6705], ["H", "2i", 0.1657, 0.9799, 0.9348], ["H", "2i", 0.2379, 0.3863, 0.5179], ["H", "2i", 0.2928, 0.1726, 0.1597], ["H", "2i", 0.3161, 0.5161, 0.7918], ["H", "2i", 0.3172, 0.6, 0.337], ["H", "2i", 0.3732, 0.8285, 0.7691], ["H", "2i", 0.3584, 0.2456, 0.8461], ["H", "2i", 0.3936, 0.703, 0.4207], ["H", "2i", 0.4671, 0.7568, 0.6277], ["O", "2i", 0.121, 0.6701, 0.0513], ["O", "2i", 0.2969, 0.6147, 0.4229], ["O", "2i", 0.3331, 0.5719, 0.1881], ["O", "2i", 0.4749, 0.1119, 0.6035], ["N", "2i", 0.007, 0.6625, 0.8316], ["N", "2i", 0.1675, 0.2707, 0.5509]], "relaxed_in": "r²SCAN+rVV10", "starting_structure": "a measured one from the Crystallography Open Database"}, "values": {"electron_mass_mₑ": 7.6, "electron_masses_by_direction_mₑ": {"along a": 2.9, "at 10° from the normal to the ac plane": 22, "normal to the ab plane": "over 50"}, "electron_density_of_states_mass_mₑ": 7.2, "effective_density_of_conduction_states_at_300_K_per_cm3": 4.8e+20, "conduction_bottom_at": "zone-boundary point k = (0.5, 0, 0)", "distance_to_the_next_conduction_band_eV": 0.99, "hole_mass_mₑ": "over 50", "hole_masses_by_direction_mₑ": {"at 23° from [110]": 40, "at 23° from [1−11]": "over 50", "at 7° from [1−1−1]": "over 50"}, "hole_density_of_states_mass_mₑ": 20, "effective_density_of_valence_states_at_300_K_per_cm3": 2.3e+21, "valence_top_at": "near k = (0.43, 0.21, 0.46)", "distance_to_the_next_valence_band_eV": 0.0}, "ground_state": {"method": "r²SCAN+rVV10", "program": "dft", "energy_above_hull_meV_per_atom": 96, "magnetic_order": "none"}, "notes_on_the_results": {"notes": ["Electrons, whose edge lies at the zone-boundary point k = (0.5, 0, 0): 2.85 mₑ along a, 22.0 at 10° from the normal to the ac plane and 2400 normal to the ab plane, with a harmonic mean of 7.56. Their density-of-states mass, with all bands and valleys, is 7.19 mₑ. At the edge's own wavevector, the next band lies 1.05 eV higher. Among the states within 0.1 eV of the edge, that vertical distance falls to about 0.99 eV.", "The valence band comes within 0.02 eV of its top at the zone-boundary point k = (0.5, 0, 0) too.", "Holes, whose edge lies at a point near k = (0.43, 0.21, 0.46): 40.1 mₑ at 23° from [110], 58 at 23° from [1−11] and 180 at 7° from [1−1−1], with a harmonic mean of 63. Their band comes within 0.02 eV of that edge at the zone-boundary point k = (0.5, 0, 0), where the gap counts as direct. Their density-of-states mass, with all bands and valleys, is 20.3 mₑ. At the edge's own wavevector, the next band lies 0.06 eV lower. Among the states within 0.1 eV of the edge, that vertical distance falls to zero.", "HSE06 puts the valence top at zone-boundary point k = (0, 0, 0.5), so the holes' masses may differ from these.", "The remaining notes are on the crystal's structure and ground state.", "Its volume ends 6% smaller than in the measured structure from which it began. The calculation leaves out thermal and zero-point expansion."], "on_the_method": {"known_error": "We have no test on crystals of molecules or on bands as narrow as its electrons' and holes', whose masses depend strongly on the functional, and whose real carriers often hop as small polarons."}}, "run_times": {"this_property": ["r²SCAN+rVV10 single point with band energies, 5 runs (66 atoms, 24 k-points): from 8 s (bands at 1 k-point) to 42 s (bands at 320 k-points) on 16 vCPUs (AMD EPYC), summing to 2.3 min.", "BoltzTraP2, band interpolation and Boltzmann transport (66 atoms, 8 bands, 225 irreducible k-points): 3 s on 4 vCPUs (Intel Xeon).", "Together these used 37 vCPU-minutes."]}}